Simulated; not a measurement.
{"formula": "BaCuBiSb", "space_group": "P4/nmm", "property": "Bader charges", "method": {"name": "r²SCAN+rVV10, with Bader's analysis of the density", "program": "our DFT code", "known_error": "In our tests on over 100 crystals, our DFT code's and VASP's mean charges of an element differed by 0.01 e in the median, and by about 0.3 e at most, in perchlorates, where our DFT code's match a calculation with all the electrons."}, "notes": ["A Bader charge is not an oxidation state: in a salt it's usually smaller, and in an alloy it also counts how the atoms share the space.", "Our own script averages the atoms' charges, and gives any maximum of the density on a bond between two like atoms of a non-metal or metalloid to those atoms.", "Electrons between the atoms, as in an electride, count as an atom's unless the density has a maximum there.", "The values leave out spin–orbit coupling."], "structure": {"origin_choice": 2, "cell": {"a": 4.555, "c": 11.393}, "sites": [["Ba", "2c", 0.25, 0.25, 0.2387], ["Cu", "2a", 0.75, 0.25, 0], ["Bi", "2b", 0.75, 0.25, 0.5], ["Sb", "2c", 0.25, 0.25, 0.8847]], "relaxed_in": "r²SCAN+rVV10", "starting_structure": "a calculated one from the Alexandria database"}, "values": {"mean_charges_e": {"Ba": 1.25, "Cu": -0.06, "Bi": -0.47, "Sb": -0.72}, "mean_basin_volumes_Å3": {"Ba": 28.1, "Cu": 15.9, "Bi": 40.0, "Sb": 34.2}}, "ground_state": {"method": "r²SCAN+rVV10", "program": "our DFT code", "energy_above_hull_meV_per_atom": 39, "magnetic_order": "none"}, "run_times": {"this_property": ["Our DFT code, r²SCAN+rVV10 single point with Bader charges (8 atoms, 384 k-points): 34 s on 4 vCPUs (AMD EPYC)."]}}